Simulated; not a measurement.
{"conductor": "W (bcc)", "boundary": "Σ11 (332)[1-10] symmetric tilt boundary", "disorientation_deg": 50.5, "guest": "C", "series": ["The resistance that guests add to the Σ11 (332)[1-10] symmetric tilt boundary of W (bcc)", "The resistance that C adds to conductors' grain boundaries"], "method": "Landauer transmission at zero bias between two semi-infinite perfect crystals, from plane-wave PAW DFT in our DFT code, in r²SCAN, PBEsol, LAK (the meta-GGA of Lebeda, Aschebrock and Kümmel) and PBEsol+SOC (with spin–orbit coupling), all on one structure. The junction's potential comes from a slab of 73 atoms, with about 15 Å or more of each crystal, k-points that span 38 Å or more, a Gaussian smearing of 0.1 eV and no search for lower electronic states. Each crystal's potential comes from a bulk run of its own. The plane waves fade out smoothly around 390 eV in r²SCAN, 390 eV in PBEsol, 570 eV in LAK and 390 eV in PBEsol+SOC. The conductance per area, G, is averaged over the electrons' energies at 300 K, with the atoms at rest, and is summed over 1,448 inequivalent k-points in r²SCAN, which the program refined. With G₁ and G₂ the perfect crystals' ballistic conductances, the specific resistance is 1/G − (1/G₁ + 1/G₂)/2, a formula that takes the arriving electrons' directions to be randomised. 1 fΩ m² is 10⁻¹⁵ Ω m². Those sizes and methods are of the cell with 4.25 guests per nm². The clean boundary has the same cutoffs, in its own repeat.", "structure_found_by": "The clean boundary is flat, ordered and at 0 K. 6,143 trials on interatomic potentials, ranked by the learned potential PET-MAD, proposed its forms. r²SCAN relaxed the best in a periodic bicrystal, whose boundaries are about 13 Å apart, and this is the lowest that ended soundly, or the simplest that ties with it. It was then set between two perfect crystals at r²SCAN's lattice, which were held at the offset of that bicrystal's grains, and r²SCAN relaxed the 19 Å between them again, in a slab with about 7 Å or more of each. At 1.06 guests per nm², a learned potential proposed the guest's sites, r²SCAN relaxed 7 of them, and the lowest sound one was taken. Each denser cell starts from that site in a smaller repeat, with no new search, so it needn't be the lowest form at its coverage, and whether it would form wasn't calculated. Every cell was relaxed as a bicrystal with guests at one of its two boundaries, whose grains could part and slide, and then between perfect crystals as the clean one was. The guests are an ordered array, and not a random one. The dilute guest had no moment over 0.1 μB, so no cell has spin.", "tests": "On 15 ordered grain boundaries in 11 conductors, 25 Å of each crystal in the slab changed the resistance by at most 0.5%. Relaxing a region about 10 Å thicker around each of those boundaries changed its resistance by at most 2%. As a second code, SIESTA with TBtrans repeated 200 of our smaller ordered boundaries in PBEsol, on the same structures and by the same formula. Of those, 95 had a guest, and 183 were drawn at random. It gave no result on 2 more. Our DFT code's whole resistance differed from SIESTA's by a median 1.3%, and by at most 20%. In seven null tests, in which the guest was the host's own atom in a shaken supercell, the resistance came within 1.5% of the clean boundary's, and our margin for a real change is twice that. Without the refined run, what the guests add in the main method moved by a median 0.2% of the clean boundary's resistance, and by at most 3%, in 51 cells of 19 cases. A null test at copper's coherent twin was then 3.6% off, so without that run the margin is 7% at a boundary that reflects under a tenth.", "lab_check": "We found no usable measurement of what a known amount of an impurity adds to a boundary's resistance. On elemental metals' clean boundaries this method missed its lab check, as in earlier studies, since real polycrystals resisted up to several times as much.", "the_dilute_site": {"about": "In r²SCAN, PBEsol and RPBE, on r²SCAN's structures, scaled to each method's lattice, at a fixed length and at 0 K. A negative energy favours the boundary over the guest's lowest site in the bulk. In 20 tests, twice the area moved such an energy by about 0.04 eV on average (3 to 6% of the mean size), and by 0.2 eV at most. The lab check above isn't of these energies.", "sort": "an added atom", "distance_from_the_boundary's_plane_A": 0.68, "segregation_energy_eV": {"r²SCAN": -2.8, "PBEsol": -2.77, "RPBE": -2.59}}, "by_coverage": [{"guests_per_nm2": 1.06, "guests'_spacing_along_their_rows_and_between_those_A": [10.4, 9.1], "doubts": ["Some of these results are doubtful; see the notes after them."], "results": {"r²SCAN": {"specific_resistance_fOhm_m2": 1.67, "conductance_per_fOhm_m2": 0.349, "perfect_crystal's_ballistic_conductance_per_fOhm_m2": 0.84, "percent_of_channels_reflected": 58.4, "program's_estimate_of_the_k_sum's_error_in_the_conductance_percent": 0.8}, "PBEsol": {"specific_resistance_fOhm_m2": 1.51, "conductance_per_fOhm_m2": 0.3856, "perfect_crystal's_ballistic_conductance_per_fOhm_m2": 0.925, "percent_of_channels_reflected": 58.3, "program's_estimate_of_the_k_sum's_error_in_the_conductance_percent": 0.7}, "LAK": {"specific_resistance_fOhm_m2": 2.1, "conductance_per_fOhm_m2": 0.289, "perfect_crystal's_ballistic_conductance_per_fOhm_m2": 0.734, "percent_of_channels_reflected": 60.6, "program's_estimate_of_the_k_sum's_error_in_the_conductance_percent": 0.7}, "PBEsol+SOC": {"specific_resistance_fOhm_m2": 1.77, "conductance_per_fOhm_m2": 0.3289, "perfect_crystal's_ballistic_conductance_per_fOhm_m2": 0.787, "percent_of_channels_reflected": 58.2, "program's_estimate_of_the_k_sum's_error_in_the_conductance_percent": 0.9}}, "clean_boundary's_specific_resistance_fOhm_m2": {"r²SCAN": 1.74, "PBEsol": 1.54, "LAK": 2.23, "PBEsol+SOC": 1.97}, "added_resistance_fOhm_m2": {"r²SCAN": -0.07, "PBEsol": -0.03, "LAK": -0.13, "PBEsol+SOC": -0.2}, "added_as_percent_of_the_clean": {"r²SCAN": -4, "PBEsol": -2, "LAK": -6, "PBEsol+SOC": -10}, "agreement": "The change is within our margin of 3% in some of the methods.", "in_r²SCAN": {"guest's_neighbours_within_1.25_times_its_shortest_bonds_A": {"W": [2.09, 2.11, 2.12, 2.13, 2.18, 2.21]}, "widening_over_the_clean_boundary_A": 0.05, "grains'_slide_from_the_start_A": 0.15, "largest_change_in_a_distance_under_3.5_A_from_the_start_A": 0.07, "guest's_Bader_charge_e": -1.69}, "notes_on_the_results": {"doubts": ["The methods differ by more than twofold on what the guest adds, so its size is unsettled.", "In r²SCAN and PBEsol and LAK and PBEsol+SOC this cell or the clean one lacks the second, refined self-consistent run, so their difference is less sure.", "In the transmission's longer slab r²SCAN leaves a force of 0.14 eV/Å on a relaxed atom."]}}, {"guests_per_nm2": 4.25, "guests'_spacing_along_their_rows_and_between_those_A": [4.5, 5.3], "doubts": ["Some of these results are doubtful; see the notes after them."], "results": {"r²SCAN": {"specific_resistance_fOhm_m2": 1.63, "conductance_per_fOhm_m2": 0.3546, "perfect_crystal's_ballistic_conductance_per_fOhm_m2": 0.839, "percent_of_channels_reflected": 57.7, "program's_estimate_of_the_k_sum's_error_in_the_conductance_percent": 0.7}, "PBEsol": {"specific_resistance_fOhm_m2": 1.52, "conductance_per_fOhm_m2": 0.384, "perfect_crystal's_ballistic_conductance_per_fOhm_m2": 0.923, "percent_of_channels_reflected": 58.4, "program's_estimate_of_the_k_sum's_error_in_the_conductance_percent": 0.7}, "LAK": {"specific_resistance_fOhm_m2": 1.89, "conductance_per_fOhm_m2": 0.3068, "perfect_crystal's_ballistic_conductance_per_fOhm_m2": 0.733, "percent_of_channels_reflected": 58.1, "program's_estimate_of_the_k_sum's_error_in_the_conductance_percent": 0.7}, "PBEsol+SOC": {"specific_resistance_fOhm_m2": 1.71, "conductance_per_fOhm_m2": 0.3351, "perfect_crystal's_ballistic_conductance_per_fOhm_m2": 0.787, "percent_of_channels_reflected": 57.4, "program's_estimate_of_the_k_sum's_error_in_the_conductance_percent": 0.8}}, "clean_boundary's_specific_resistance_fOhm_m2": {"r²SCAN": 1.74, "PBEsol": 1.54, "LAK": 2.23, "PBEsol+SOC": 1.97}, "added_resistance_fOhm_m2": {"r²SCAN": -0.12, "PBEsol": -0.02, "LAK": -0.33, "PBEsol+SOC": -0.25}, "added_as_percent_of_the_clean": {"r²SCAN": -7, "PBEsol": -1, "LAK": -15, "PBEsol+SOC": -13}, "agreement": "The change is within our margin of 3% in some of the methods.", "in_r²SCAN": {"guest's_neighbours_within_1.25_times_its_shortest_bonds_A": {"W": [2.1, 2.11, 2.13, 2.15, 2.17, 2.2]}, "widening_over_the_clean_boundary_A": 0.17, "grains'_slide_from_the_start_A": 0.21, "largest_change_in_a_distance_under_3.5_A_from_the_start_A": 0.15, "guest's_Bader_charge_e": -1.68}, "notes_on_the_results": {"doubts": ["The methods differ by more than twofold on what the guest adds, so its size is unsettled.", "In r²SCAN and PBEsol and LAK and PBEsol+SOC this cell or the clean one lacks the second, refined self-consistent run, so their difference is less sure.", "In the transmission's longer slab r²SCAN leaves a force of 0.12 eV/Å on a relaxed atom."]}}], "the_boundary": {"about": "In r²SCAN, for the clean boundary in the periodic bicrystal. A bond joins atoms within 3.83 Å. An atom is disturbed if its neighbours lie, as a root mean square, over a tenth of the shortest bond from their places in either grain.", "lattice_constants_A": [3.169, 3.169, 3.169], "energy_J_m2": 2.578, "excess_volume_A3_per_A2": 0.26, "repeat's_area_A2": 23.6, "the_boundary's_plane_is": "no mirror or glide plane", "disturbed_atoms_per_nm2": 25.5, "net_bonds_missing_per_nm2": 8.5, "shortest_distances_A": {"bicrystal": {"W–W": 2.57}, "bulk": {"W–W": 2.74}}}, "structure_at_4.25_guests_per_nm2": {"guest's_place_among_the_atoms_between_counted_from_0": 13, "repeat_in_the_plane_A": [[4.4816, 0.0, 0.0], [0.0, 5.2552, 0.0]], "lower_crystal": {"fills_the_heights_below_A": 3.505, "vectors_A": [[-4.4816, 0.0, 0.0], [0.0, -5.2552, 0.0], [2.2408, -1.4332, 0.6756]], "atoms_A": [["W", 2.4, 3.958, 6.546]]}, "atoms_between_A": [["W", 2.399, 4.429, 3.848], ["W", 0.158, 3.003, 4.526], ["W", 2.399, 1.569, 5.196], ["W", 0.156, 0.138, 5.865], ["W", 2.397, 3.961, 6.552], ["W", 0.157, 2.529, 7.216], ["W", 2.392, 1.092, 7.908], ["W", 0.156, 4.925, 8.553], ["W", 2.399, 3.474, 9.267], ["W", 0.15, 2.035, 9.916], ["W", 2.382, 0.632, 10.696], ["W", 0.196, 4.385, 11.14], ["W", 2.335, 3.144, 12.106], ["C", 3.24, 5.105, 12.502], ["W", 0.048, 1.597, 12.527], ["W", 0.113, 4.173, 13.857], ["W", 2.301, 0.38, 14.308], ["W", 0.074, 1.827, 15.146], ["W", 2.311, 3.262, 15.724], ["W", 0.066, 4.701, 16.454], ["W", 2.307, 0.879, 17.089], ["W", 0.069, 2.313, 17.793], ["W", 2.309, 3.748, 18.447], ["W", 0.069, 5.182, 19.136], ["W", 2.311, 1.356, 19.804], ["W", 0.069, 2.795, 20.485], ["W", 2.309, 4.223, 21.158], ["W", 0.069, 0.403, 21.829], ["W", 2.309, 1.83, 22.507]], "upper_crystal": {"fills_the_heights_above_A": 22.847, "vectors_A": [[4.4816, 0.0, 0.0], [0.0, 5.2552, 0.0], [-2.2408, 1.4332, 0.6756]], "atoms_A": [["W", 2.309, 1.357, 19.807]]}}, "run_times": ["r²SCAN relaxation between two leads, in our DFT code, 2 runs (48 to 49 atoms): 63 to 149 s each on 16 vCPUs (AMD EPYC, AMD EPYC 9755).", "r²SCAN relaxation of a bicrystal and its third vector, in our DFT code (153 atoms): 22 s on one H100.", "r²SCAN relaxation of a bicrystal and its third vector, in our DFT code (152 atoms): 116 s on 32 vCPUs (AMD EPYC).", "r²SCAN relaxation between two leads, in our DFT code (193 atoms): 23 s on one H100.", "r²SCAN transmission in our DFT code (289 atoms): 595 s on one H100.", "PBEsol transmission in our DFT code (289 atoms): 616 s on one H100.", "LAK transmission in our DFT code (289 atoms): 720 s on one H100.", "PBEsol+SOC transmission in our DFT code, 3 runs (72 to 289 atoms): 356 to 6,246 s each on one H100.", "r²SCAN transmission in our DFT code, 2 runs (72 to 73 atoms): 3,363 to 5,095 s each on 16 vCPUs (Intel Xeon).", "PBEsol transmission in our DFT code, 2 runs (72 to 73 atoms): 1,317 to 3,002 s each on 16 vCPUs (AMD EPYC, AMD EPYC 9755).", "LAK transmission in our DFT code, 2 runs (72 to 73 atoms): 3,440 to 5,808 s each on 16 vCPUs (AMD EPYC 9755, Intel Xeon).", "r²SCAN relaxation of a bicrystal and its third vector, in our DFT code, 2 runs (38 to 39 atoms): 68 to 97 s each on 16 vCPUs (AMD EPYC)."]}